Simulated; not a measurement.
{"formula": "Ba6PdAs2", "space_group": "C2/m", "property": "plasma frequency and Fermi velocity", "method": {"name": "r²SCAN+rVV10", "program": "The DFT code and BoltzTraP2 26.3.1", "known_error": "In our tests on 28 metals, its plasma frequencies missed the measured ones by 13% in the median and were mostly too high, most of all in the magnets Fe and FeSn, at 1.7 and 2.6 times the measured."}, "notes": ["BoltzTraP2 interpolated the bands from 1102 irreducible k-points. The sums over the Fermi surface are at 300 K, without spin–orbit coupling. The plasma frequency is Drude's, unscreened. All electrons are taken to have one mean free path λ, which isn't calculated. Correlations that make electrons heavier are left out.", "These are the figures of the magnetic order that is given, and can change much with that order."], "caution": "Some of these results are doubtful; see the notes after them.", "structure": {"cell": {"a": 20.724, "b": 4.702, "c": 9.359, "beta": 103.98}, "sites": [["Ba", "4i", 0.1578, 0, 0.0928], ["Ba", "4i", 0.1732, 0, 0.5744], ["Ba", "4i", 0.4934, 0, 0.7619], ["Pd", "2a", 0, 0, 0], ["As", "4i", 0.3345, 0, 0.6678]], "relaxed_in": "r²SCAN+rVV10", "starting_structure": "a calculated one from the Alexandria database"}, "values": {"plasma_frequency_eV": 0.71, "rms_fermi_velocity_1e5_m_per_s": 1.88, "resistivity_times_mean_free_path_1e-16_ohm_m2": 201, "lowest_plasma_frequency_eV": 0.34, "highest_plasma_frequency_eV": 0.85, "resistivity_times_mean_free_path_along_best_axis_1e-16_ohm_m2": 132, "resistivity_times_mean_free_path_along_worst_axis_1e-16_ohm_m2": 693}, "ground_state": {"method": "r²SCAN+rVV10", "program": "dft", "energy_above_hull_meV_per_atom": 62, "magnetic_order": "antiferromagnetic"}, "notes_on_the_results": {"notes": ["The plasma frequency is 0.85 eV along b, 0.81 at 23° from c and 0.34 at 11° from [101], with a root mean square of 0.71. On their own k-mesh, these sums have 0.26 states per eV and atom at the Fermi level.", "The resistivity times λ is 132 × 10⁻¹⁶ Ω m² along b, 169 at 21° from c and 693 at 8° from [101], with a harmonic mean of 201.", "In this method it has few carriers, whose number rests on a slight overlap of the bands, so these figures are only rough.", "The remaining notes are on the crystal's structure and ground state.", "Each spin is spread over several atoms or lies between them. The spin density's absolute value adds up to 1.85 μB per formula unit, and the moments within atomic spheres, without their signs, to 0.07. The state that counts as parallel spins has a net moment of 0.94 μB per formula unit, though part of that state's own spin density is opposed, so that its absolute value adds up to 1.99. DFT often gives a metal weak moments that the real one lacks, so this one's may not be real."]}, "run_times": {"this_property": ["r²SCAN+rVV10 single point with band energies (9 atoms, 240 k-points, bands at 58 k-points, spin-polarised): 5.8 min on 4 vCPUs (Intel Xeon).", "r²SCAN+rVV10 single point with band energies, 7 runs (9 atoms, 240 k-points, spin-polarised): from 98 s (bands at 144 k-points) to 15 min (bands at 551 k-points) on 16 vCPUs (Intel Xeon), summing to 33 min.", "BoltzTraP2, band interpolation and Boltzmann transport, 4 runs (9 atoms): from 2 s (8 bands, 58 irreducible k-points) to 10 s (10 bands, 1,102 irreducible k-points) on 4 vCPUs (AMD EPYC), summing to 20 s.", "Together these used 9.2 vCPU-hours."]}}